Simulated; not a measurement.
{"material": "A free film of polar orthorhombic (Pca2₁) HfO2 with (111) faces, 4 layers of cations thick, in a 1×2 cell, at its crystal's own lattice, with 1 × (O²⁻ added on the polarisation's positive face and O²⁻ taken off on its negative one) in the cell", "series": ["A free film of polar orthorhombic (Pca2₁) HfO2 with (111) faces, in a 1×2 cell, at its crystal's own lattice, with 1 × (O²⁻ added on the polarisation's positive face and O²⁻ taken off on its negative one) in the cell. What changes is the thickness.", "A free film of a compound in the phase polar orthorhombic (Pca2₁) with (111) faces, 4 layers of cations thick, in a 1×2 cell, at its crystal's own lattice, with 1 × (O²⁻ added on the polarisation's positive face and O²⁻ taken off on its negative one) in the cell. What changes is the compound."], "method": "Plane-wave PAW DFT in VASP 6.6.1, with static nuclei and a 600 eV cutoff, on a neutral periodic film of Hf32O64 with 14 Å of vacuum and a dipole correction. It was cut from the crystal's r²SCAN+rVV10 structure (indexed on a cell of 5.225, 5.015 and 5.038 Å at 90.0°, 90.0° and 90.0°), with a face of 7.108 × 14.484 Å at 60.8°. Energies are on a 1×1 k-mesh that is shifted off Γ. Levels are on a 2×1 one with Γ, which can miss a band's edge, and so are HSE06's energies, as differences from r²SCAN+rVV10's. One-shot HSE06 is HSE06's energy and levels on r²SCAN+rVV10's orbitals, without self-consistency. There is no vibrational energy, substrate or electrode. The learned potential PET-MAD, with an electrostatic term of ours, relaxed 738 arrangements of a face on 1 cut of the crystal, with the inside held, and then 30 whole films. It also relaxed 6 starts made from the forms that like films take at another thickness or strain, in a smaller cell or in a like compound. With steps from PET-MAD, r²SCAN+rVV10 relaxed 4 structures, and this is the lowest that keeps the phase. The others ended +0.04, +0.11 and +0.36 eV from it. No larger cell was searched, and no other phase unless this film or a like one fell into it. Its cations were cut only as they can be in the face's smallest cell. Every atom was free, with no symmetry. The other functionals' values are single points on that structure and on its crystal's. By our own marks, a film keeps its phase if at most a twentieth of its middle layers' bonds break, as few are new, and as vectors they lie within 0.35 Å of the crystal's on average. A bond that moves by over 1.2 Å counts as broken.", "known_errors": ["We have no measured energy for this sort of ending.", "The crystals' ionisation energies in HSE06, one-shot or self-consistent, against 9 from photoemission on oxides and GaN: 7% off on average (our mark is 10%), and 3 are too large in size; the changes between them are 71% off (mark 50%), and 24 of 27 go the right way. This missed our marks.", "A search with twice the effort, from another seed, found a lower form, by over 0.02 J/m², in 3 of 34 films with an ending or moved ions that keep their phase. The largest gain was 0.09 J/m², or 8% of their mean surface energy.", "The records give the forms so found, but a film with no such start may have missed as much.", "In PBEsol, Quantum ESPRESSO's energies for each area differ from VASP's by 1.1% on average, in 82 of our bare films.", "On average over the 348 of our bare HfO2 films that had both, one-shot HSE06 differs from self-consistent HSE06 by 0.3% in the energy for each area, +0.05 eV (+0.6%) in the ionisation energy and +0.13 eV (+2.5%) in the gap.", "Another code, our DFT code, with its own PAW files, puts the polar, antipolar and tetragonal crystals' r²SCAN+rVV10 energies over the monoclinic's within 2.1 meV per cation of VASP's, and within 3.5%."], "thickness_at_the_crystal's_density_nm": 1.18, "r²SCAN+rVV10_phase": "Of the 162 bonds that its middle has as cut, it has broken 1, and it has made 2 new. As vectors they lie 0.18 Å from the crystal's. The coordination there is 6.8. So it keeps its phase.", "energies": {"about": "The film's energy over that of its crystal, for the area of its two faces, so it's their mean.", "surface_energy_J_per_m2": {"r²SCAN+rVV10": 1.683, "r²SCAN": 1.429, "PBEsol": 1.339, "LDA": 1.585, "one-shot HSE06": 1.296, "spread_as_percent_of_the_main_value": 23}, "the_compound's_usual_phase": "monoclinic (P2₁/c)", "the_film's_energy_over_that_phase's_crystal_meV_per_cation": {"r²SCAN+rVV10": 634.4, "r²SCAN": 562.3, "PBEsol": 529.1, "LDA": 604.0, "one-shot HSE06": 525.9}, "its_own_crystal's_part_of_that_meV_per_cation": {"r²SCAN+rVV10": 44.8, "r²SCAN": 61.7, "PBEsol": 60.0, "LDA": 48.6, "one-shot HSE06": 71.9}, "energy_of_the_change_from_the_bare_film_eV": {"for": "each pair of charges", "r²SCAN+rVV10": -0.453, "r²SCAN": -0.41, "PBEsol": -0.529, "LDA": -0.534, "one-shot HSE06": -0.326, "methods_agree_on_the_sign": "yes"}}, "r²SCAN+rVV10_stress": {"about": "The film's stress beyond its crystal's, as the mean of its two faces. It's positive where a face would shrink, and x is along the cell's first axis.", "surface_stress_N_per_m": {"xx": 4.23, "yy": 2.88, "xy": 0.09}}, "r²SCAN+rVV10_polarisation": {"the_crystal's_bound_charge_by_formal_charges": "1.82 e on each face of the cell (33 μC/cm²), positive on the bottom", "opposite_charge_of_the_moved_ions_e": 2, "cations'_mean_shift_against_the_anions_along_x_y_and_the_normal_A": {"in_the_crystal": [0.204, -0.114, -0.168], "in_the_film's_middle": [0.204, -0.12, -0.191]}, "about_that_shift": "The film's is the crystal's, plus the mean change in each middle cation's offset from the centre of the 8 anions that are its nearest in the unstrained crystal.", "that_shift_in_the_middle_along_the_crystal's_as_percent_of_it": 106}, "levels_eV": {"the_top's_vacuum_over_the_bottom's": {"r²SCAN+rVV10": -0.36, "r²SCAN": -0.36, "PBEsol": -0.33, "LDA": -0.32}, "about_the_edges": "Against the vacuum beside each face. The film's own edges are its last filled and first empty levels, wherever in the film they lie. The crystal's edges are those of the bulk, placed by the mean potential at the middle layers' cations, so they leave out surface states and confinement.", "the_film's_own_edges": {"r²SCAN+rVV10": {"top": {"ionisation_energy": 6.86, "electron_affinity": 2.52}, "bottom": {"ionisation_energy": 7.22, "electron_affinity": 2.88}, "gap": 4.34}, "one-shot HSE06": {"top": {"ionisation_energy": 7.61, "electron_affinity": 2.04}, "bottom": {"ionisation_energy": 7.97, "electron_affinity": 2.4}, "gap": 5.57}}, "the_crystal's_edges": {"r²SCAN+rVV10": {"top": {"ionisation_energy": 7.28, "electron_affinity": 2.3}, "bottom": {"ionisation_energy": 7.64, "electron_affinity": 2.66}, "gap": 4.98}, "one-shot HSE06": {"top": {"ionisation_energy": 8.03, "electron_affinity": 1.8}, "bottom": {"ionisation_energy": 8.39, "electron_affinity": 2.16}, "gap": 6.23}}, "change_in_the_crystal's_ionisation_energy_from_the_bare_film_as_the_faces'_mean": {"r²SCAN+rVV10": 0.06, "one-shot HSE06": 0.06, "methods_agree_on_the_sign": "yes"}}, "r²SCAN+rVV10_structure": {"about": "Coordinations are Hoppe's effective ones, with their weighted bond lengths. An anion's charge is Bader's, with its hydrogens'. A face's anions are those down to 1.2 Å under its outer layer of cations.", "space_group_within_0.05_A": "P1", "its_cut_leaves_two_like_faces": false, "the_crystal": {"coordination": 6.8, "bond_A": 2.131, "bader_charge_e": 2.67, "anions": ["8 O on 3 cations at 2.10 Å, -1.32 e", "8 O on 4 cations at 2.17 Å, -1.34 e"]}, "layers_of_cations_from_the_top": {"coordination": [5.6, 6.8, 6.8, 5.5], "bond_A": [2.101, 2.131, 2.133, 2.094], "bader_charge_e": [2.63, 2.67, 2.66, 2.62]}, "spacings_between_them_A": [2.936, 2.936, 2.92], "their_changes_from_the_crystal's_percent": [-0.1, -0.1, -0.6], "each_face's_anions_and_any_foreign_ones_inside": {"top": ["3 O on 2 cations at 2.00 Å, -1.27 e", "8 O on 3 cations at 2.15 Å, -1.33 e", "4 O on 4 cations at 2.17 Å, -1.34 e"], "bottom": ["5 O on 2 cations at 2.00 Å, -1.26 e", "6 O on 3 cations at 2.14 Å, -1.33 e", "5 O on 4 cations at 2.21 Å, -1.35 e"]}, "cell_A": [[7.108, 0.0, 0.0], [7.075, 12.638, 0.0], [0.0, 0.0, 25.0]], "fractional_positions": {"O": "0.9159 0.4692 0.7208; 0.3909 0.8286 0.7118; 0.9677 0.7792 0.7054; 0.4492 0.5138 0.7052; 0.4508 0.0133 0.7035; 0.8775 0.0856 0.7032; 0.4417 0.2823 0.7028; 0.9220 0.2674 0.6976; 0.8013 0.6670 0.6839; 0.3292 0.6844 0.6535; 0.2937 0.1852 0.6508; 0.7943 0.9412 0.6443; 0.1981 0.4675 0.6429; 0.7816 0.4330 0.6356; 0.1924 0.9672 0.6353; 0.5996 0.8179 0.6055; 0.5913 0.3136 0.6052; 0.0581 0.6630 0.5960; 0.0449 0.1593 0.5943; 0.6344 0.1180 0.5928; 0.6515 0.6132 0.5903; 0.1239 0.3413 0.5852; 0.1292 0.8357 0.5842; 0.4616 0.5101 0.5668; 0.4607 0.0109 0.5640; 0.9853 0.0200 0.5350; 0.9872 0.5246 0.5344; 0.4463 0.2687 0.5235; 0.4549 0.7696 0.5234; 0.8312 0.8187 0.5196; 0.8167 0.3170 0.5192; 0.2364 0.6565 0.4899; 0.2382 0.1558 0.4880; 0.3215 0.4544 0.4790; 0.7055 0.0155 0.4779; 0.6973 0.5134 0.4756; 0.3110 0.9537 0.4722; 0.7884 0.1806 0.4649; 0.7897 0.6803 0.4644; 0.0936 0.3550 0.4637; 0.1197 0.8554 0.4466; 0.6498 0.8650 0.4173; 0.6408 0.3597 0.4111; 0.4518 0.6679 0.4072; 0.1196 0.1046 0.4030; 0.1122 0.6112 0.4029; 0.4699 0.1751 0.3997; 0.2294 0.4116 0.3890; 0.8401 0.5243 0.3679; 0.8932 0.0076 0.3678; 0.9995 0.2898 0.3617; 0.9808 0.7916 0.3607; 0.4170 0.8196 0.3550; 0.4799 0.0206 0.3516; 0.4644 0.5246 0.3438; 0.4476 0.3058 0.3117; 0.7822 0.7049 0.3088; 0.8282 0.1870 0.3084; 0.2826 0.7113 0.2911; 0.1978 0.9798 0.2863; 0.3146 0.1756 0.2846; 0.1296 0.5117 0.2838; 0.8118 0.9182 0.2807; 0.8346 0.4066 0.2792", "Hf": "0.6377 0.8419 0.6819; 0.6043 0.3570 0.6798; 0.6627 0.5710 0.6763; 0.6084 0.0947 0.6752; 0.1224 0.1050 0.6733; 0.1268 0.6176 0.6732; 0.1090 0.3522 0.6728; 0.1390 0.8456 0.6690; 0.3068 0.1802 0.5643; 0.3285 0.6737 0.5639; 0.3079 0.4224 0.5618; 0.3102 0.9223 0.5600; 0.7977 0.9494 0.5588; 0.8024 0.4482 0.5527; 0.7933 0.6915 0.5504; 0.7820 0.1930 0.5500; 0.9777 0.0198 0.4448; 0.9801 0.7605 0.4437; 0.4355 0.3019 0.4426; 0.9835 0.5124 0.4420; 0.9691 0.2607 0.4420; 0.4596 0.7949 0.4412; 0.4507 0.0364 0.4347; 0.4463 0.5296 0.4313; 0.5720 0.6485 0.3328; 0.6697 0.8615 0.3319; 0.6879 0.3535 0.3254; 0.5855 0.1438 0.3239; 0.1301 0.6287 0.3212; 0.1522 0.1137 0.3200; 0.1038 0.3946 0.3180; 0.0918 0.8845 0.3149"}}, "run_times": ["a crystal's r²SCAN+rVV10 relaxation in VASP, with steps from PET-MAD, 6 runs (12 atoms): 264 to 519 s each on 8 vCPUs (AMD EPYC).", "a search of the faces with the learned potential PET-MAD, 5 runs (48 to 96 atoms): 298 to 1,161 s each on 16 vCPUs (AMD EPYC, Intel Xeon).", "a film's r²SCAN+rVV10 relaxation in VASP, with steps from PET-MAD, 6 runs (48 to 96 atoms): 459 to 1,803 s each on 16 vCPUs (AMD EPYC, Intel Xeon).", "relaxations with the learned potential PET-MAD, 4 runs (48 to 96 atoms): 29 to 94 s each on 8 vCPUs (AMD EPYC, Intel Xeon).", "a film's single points in VASP, in r²SCAN+rVV10, r²SCAN, PBEsol and the LDA, with Bader's charges by critic2, 2 runs (48 to 96 atoms): 808 to 2,532 s each on 16 vCPUs (AMD EPYC).", "a film's one-shot HSE06 single point in VASP, after one in r²SCAN+rVV10 (96 atoms): 958 s on 32 vCPUs (Intel Xeon).", "a crystal's single points in VASP, in r²SCAN+rVV10, r²SCAN, PBEsol and the LDA, with Bader's charges by critic2, 3 runs (12 to 24 atoms): 207 to 483 s each on 8 vCPUs (AMD EPYC).", "a crystal's one-shot HSE06 single point in VASP, after one in r²SCAN+rVV10 (24 atoms): 348 s on 16 vCPUs (AMD EPYC).", "a crystal's one-shot HSE06 single point in VASP, after one in r²SCAN+rVV10, 3 runs (12 atoms): 124 to 188 s each on 8 vCPUs (AMD EPYC).", "a crystal's r²SCAN+rVV10 relaxation in VASP, with steps from PET-MAD, 3 runs (12 to 24 atoms): 415 to 482 s each on 16 vCPUs (AMD EPYC).", "a crystal's single points in VASP, in r²SCAN+rVV10, r²SCAN, PBEsol and the LDA, with Bader's charges by critic2 (12 atoms): 176 s on 16 vCPUs (AMD EPYC).", "a film's one-shot HSE06 single point in VASP, after one in r²SCAN+rVV10 (48 atoms): 739 s on 16 vCPUs (AMD EPYC).", "a film's HSE06 single point in VASP, after one in r²SCAN+rVV10 (48 atoms): 3,039 s on 32 vCPUs (Intel Xeon).", "a crystal's HSE06 single point in VASP, after one in r²SCAN+rVV10 (12 atoms): 1,121 s on 32 vCPUs (AMD EPYC)."]}